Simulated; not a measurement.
{"formula": "AgPdInO4", "space_group": "Imma", "property": "lattice thermal conductivity", "of": {"temperature_K": 600}, "method": {"name": "the phonons' Boltzmann equation with three-phonon, four-phonon and isotope scattering, and wave-like tunnelling between branches, on forces from r²SCAN", "program": "The DFT code, phono3py 4.13 and FourPhonon 1.3, with our own scripts for the force constants", "known_error": "In our test of r²SCAN near 300 K on 44 crystals that are bonded in three dimensions, it lay typically 13% above single crystals' measured values and 50% above polycrystals', and one in ten was off by a factor of 2."}, "notes": ["The crystal is taken as perfectly ordered, and any mixing of its elements on one kind of site, as in a solid solution, would usually lower the conductivity, and greatly if their masses differ widely.", "The conductivity is a mean over directions, for the perfect lattice as it is at 0 K, whether or not that survives to this temperature.", "The force constants were fitted to the forces in 100 randomly displaced supercells, with Born charges found by perturbation theory with r²SCAN.", "The strongest bonds set the cubic forces' share, which says little of a loosely held atom.", "The carriers' medians are weighted by the heat that each mode carries, and that of the free path needn't be the product of the other two. These medians follow whichever modes still carry the heat, so more scattering can raise them.", "Branches are counted from the lowest at each wavevector.", "The phonons' mesh has 630 wavevectors, and a listed mode's share of the heat is that of all its equivalent wavevectors together. The modes nearest Γ also stand for the longer waves that the mesh misses, so their shares, and those of the lowest frequencies, depend on the mesh.", "Tunnelling between branches is in the conductivity, and is left out of the shares of the heat and of the medians.", "Wavevectors q are in the reciprocal axes of the conventional cell.", "The remaining notes are on the crystal's structure and ground state.", "r²SCAN puts Cu's and Ag's filled d levels too high, so such a compound's gap is typically 0.8 to 1.5 eV too narrow, and can close."], "values": {"conductivity_W_per_m_K": 2.1, "conductivity_by_axis_W_per_m_K": {"a": 2.8, "b": 2.0, "c": 1.5}, "isotopically_pure_conductivity_W_per_m_K": 2.1, "conductivity_in_100_nm_grains_W_per_m_K": 1.9, "conductivity_by_axis_within_one_100_nm_grain_W_per_m_K": {"a": 2.5, "b": 1.8, "c": 1.4}, "frequency_below_which_heat_is_carried_in_100_nm_grains_cm-1": {"50%": 109, "90%": 346}, "percent_of_heat_by_the_lowest_three_branches_in_100_nm_grains": 45, "lattice_thermal_diffusivity_mm2_per_s": 0.72, "isochoric_heat_capacity_MJ_per_m3_K": 2.95, "heat_carriers": {"median_free_path_nm": 3.8, "median_speed_km_per_s": 2.0, "median_lifetime_ps": 2.2, "percent_of_heat_capacity_that_carries_half_the_heat": 3.2}, "frequency_below_which_heat_is_carried_cm-1": {"50%": 63, "90%": 309}, "percent_of_heat_by_frequency_cm-1": {"0 to 50": 41, "50 to 100": 14, "100 to 150": 17, "150 to 200": 7, "200 to 250": 5, "250 to 300": 6, "300 to 350": 2, "350 to 400": 2, "400 to 450": 2, "over 450": 5}, "percent_of_heat_by_branch": {"1": 17, "2": 21, "3": 14, "4": 2, "5": 0, "6": 0, "7 to 42": 46}, "modes_that_carry_the_most_heat": [{"branch": 3, "at": "q = (0, 1/7, 0)", "equivalent_wavevectors": 2, "frequency_cm-1": 40, "speed_km_per_s": 5.2, "lifetime_ps": 13, "percent_of_heat": 2.9}, {"branch": 2, "at": "q = (1/9, 0, 0)", "equivalent_wavevectors": 2, "frequency_cm-1": 15, "speed_km_per_s": 2.4, "lifetime_ps": 73, "percent_of_heat": 2.6}, {"branch": 3, "at": "q = (1/9, 1/7, 0)", "equivalent_wavevectors": 4, "frequency_cm-1": 46, "speed_km_per_s": 4.8, "lifetime_ps": 7.6, "percent_of_heat": 2.3}, {"branch": 3, "at": "q = (1/9, 0, 0)", "equivalent_wavevectors": 2, "frequency_cm-1": 30, "speed_km_per_s": 4.7, "lifetime_ps": 15, "percent_of_heat": 2.1}, {"branch": 2, "at": "q = (1/9, 1/7, 0)", "equivalent_wavevectors": 4, "frequency_cm-1": 24, "speed_km_per_s": 2.4, "lifetime_ps": 22, "percent_of_heat": 1.7}, {"branch": 1, "at": "q = (0, 0, 1/5)", "equivalent_wavevectors": 2, "frequency_cm-1": 17, "speed_km_per_s": 2.2, "lifetime_ps": 42, "percent_of_heat": 1.7}, {"branch": 2, "at": "q = (1/9, 1/7, 1/5)", "equivalent_wavevectors": 8, "frequency_cm-1": 29, "speed_km_per_s": 2.3, "lifetime_ps": 11, "percent_of_heat": 1.5}, {"branch": 1, "at": "q = (1/9, 0, 0)", "equivalent_wavevectors": 2, "frequency_cm-1": 11, "speed_km_per_s": 1.9, "lifetime_ps": 65, "percent_of_heat": 1.4}], "heat_capacity_weighted_anharmonic_linewidth_percent_of_frequency": 4.0, "cubic_forces_at_classical_thermal_displacements_percent_of_harmonic": 23, "four_phonon_percent_of_heat_carrying_phonons_scattering": 13, "tunnelling_percent_of_conductivity": 18}, "structure": {"cell": {"a": 6.193, "b": 6.57, "c": 9.075}, "sites": [["Ag", "4e", 0, 0.25, 0.6389], ["Pd", "4c", 0.25, 0.25, 0.25], ["In", "4a", 0, 0, 0], ["O", "8h", 0, 0.0499, 0.242], ["O", "8i", 0.2257, 0.25, 0.027]], "relaxed_in": "r²SCAN", "starting_structure": "a calculated one from the Alexandria database"}, "ground_state": {"method": "r²SCAN", "program": "dft", "energy_above_hull_meV_per_atom": 74, "magnetic_order": "none"}, "notes_on_the_results": {"notes": ["The conductivity would be 14% higher without four-phonon scattering, and unchanged in the relaxation-time approximation.", "Our own correction for the longest sound waves, which phono3py's mesh samples poorly, gives 8% of the conductivity.", "The grains' walls are taken to scatter every phonon. The conductivity in grains includes 0.38 W/(m K) of tunnelling, which was calculated again with the walls' scattering added to the modes' widths. The values by axis within one grain include tunnelling.", "Tunnelling isn't calculated again for the mean values without four-phonon scattering and with one isotope of each element, but is held at 0.38 W/(m K).", "By the fitted force constants, the lowest optical mode at Γ is 83 cm⁻¹, moving the atoms mostly along a, with 99% of its kinetic energy on Ag; and the lowest mode of the waves that double the cell, at q = (0, 1/2, 1/2), is 39 cm⁻¹, moving the atoms mostly along a, with 44% of its kinetic energy on Ag, 24% on In, 20% on Pd and 12% on O. Under 40 cm⁻¹ the fit can be off by tens of cm⁻¹, and can hide a weak instability. A mode can be low because its atoms are heavy, so these shares needn't show which atom is held most loosely.", "A separate calculation of its harmonic spectrum, by frozen waves, found no imaginary mode at its own wavevectors."]}, "run_times": {"this_property": ["Drawing of randomly displaced supercells: 2 s on 4 vCPUs (Intel Xeon).", "r²SCAN single point, 104 runs: from 14 s (42 atoms, 32 k-points) to 88 s (70 atoms, 4×4×4 k-mesh) on 16 vCPUs, summing to 66 min.", "r²SCAN DFPT permittivity and Born charges with their ground state (14 atoms, 192 k-points, further k-points of its own for the field's response): 68 s on 16 vCPUs (Intel Xeon).", "phono3py and FourPhonon, phonon Boltzmann transport with three-phonon scattering and randomly sampled four-phonon processes, after a fit of force constants to given forces (14 atoms, 630 three-phonon q-points): 3.1 min on 16 vCPUs (AMD EPYC).", "Together these used 19 vCPU-hours."]}}